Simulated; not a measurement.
{"formula": "Ni3Bi4", "space_group": "C2/m", "property": "optical response and colour of a metal", "method": {"name": "r²SCAN", "program": "dft", "known_error": "In our tests on 21 metals, its reflectance near 633 nm missed the measured one by 4 percentage points in the median, but by 19 to 28 in copper, TiN and AuAl₂, and in an earlier test by 38 in VN."}, "notes": ["The spectrum is that of independent particles, without local fields or spin–orbit coupling. The free electrons' damping isn't calculated, but taken as 0.1 eV. The transitions between bands are smeared by 0.1 eV, and their lifetimes, which would smooth peaks and dips, are left out.", "A reflectance is a flat surface's at normal incidence, and the colour is that of its mirror reflection in daylight. They and ε are means over polarisations. The film is free-standing and has that mean ε, and the sunlight is AM1.5G. The sphere is far smaller than the wavelength, and a value for a range is a mean over photon energy.", "The lowest plasmon is taken as the first energy at which ε₁ rises through zero with an ε₂ under 2, or under 5 if that zero is sharp. The strongest peak of energy loss can lie far higher. Over 8 eV ε₁ often grazes zero, so the plasmon can be many eV wide, and another zero could have counted. Its energy hasn't been tested against measurement."], "values": {"unscreened_plasma_energy_of_free_electrons_eV": 5.06, "least_unscreened_plasma_energy_over_polarisations_eV": 3.88, "polarisation_of_plasmon_and_onset": "in the direction in which the crystal conducts best", "lowest_plasmon_eV": 16.04, "interband_onset_eV": null, "reflectance_percent": {"450 nm": 57, "550 nm": 60, "633 nm": 64, "650 nm": 65}, "permittivity_at_633_nm": {"ε1": -9.2, "ε2": 20}, "interband_ε2": {"0.5 eV": 98, "0.75 eV": 67, "1 eV": 52, "1.25 eV": 37, "1.5 eV": 26, "2 eV": 20, "3 eV": 16, "5 eV": 5.7}, "plasmonic_quality_−ε1/ε2_at_633_nm": 0.45, "colour_CIELAB": {"L*": 82, "a*": 2, "b*": 3, "C*": 4}, "sunlight_absorbed_by_an_opaque_piece_percent": 32, "daylight_through_a_10_nm_film_percent": 23, "width_of_hyperbolic_range_eV": 0.0, "absorption_of_a_small_sphere_in_water_um2_per_um3": {"400 to 700 nm": 14, "700 to 1350 nm": 3.8}, "mean_interband_ε2_from_800_to_2500_nm": 53}, "structure": {"cell": {"a": 12.742, "b": 4.035, "c": 6.939, "beta": 122.19}, "sites": [["Ni", "2a", 0, 0, 0], ["Ni", "4i", 0.2454, 0, 0.2491], ["Bi", "4i", 0.1308, 0, 0.4718], ["Bi", "4i", 0.3745, 0, 0.0451]], "relaxed_in": "r²SCAN", "starting_structure": "a calculated one from the Open Quantum Materials Database"}, "ground_state": {"method": "r²SCAN", "program": "dft", "energy_above_hull_meV_per_atom": 16, "magnetic_order": "none"}, "notes_on_the_results": {"notes": ["The free electrons' plasma energy is 5.06 eV (5.9 along b, 5.2 along c and 3.9 perpendicular to the bc plane). The plasmon is given for light polarised in the direction in which the crystal conducts best. With the transitions between bands, the lowest plasmon lies at 16.04 eV, where that polarisation's ε₁ rises through zero and ε₂, with the free electrons' part, is 0.61.", "For light polarised in the direction in which the crystal conducts best, the ε₂ of the transitions between bands is already over 1 at 0.3 eV, the lowest energy that is looked at, so no onset is given. A clear window, in which it stays under 1 just above the plasmon, is looked for only where the plasmon lies under 5 eV.", "At 633 nm, depending on the polarisation, the reflectance runs from 60 to 67%, a contrast of 7 points.", "The absorption of a small sphere of it in water has no strong, clear peak between 0.5 and 5 eV, but rises to 93 μm² per μm³ by 5 eV. The sphere's plasmon needs ε₁ near −3.5 and a small ε₂.", "From 2.46 eV to 2.86 eV, ε₁ is negative for one polarisation and positive for another. But to count as hyperbolic it has to be larger in size than ε₂ in both, and no such range is 0.05 eV wide. Within that stretch it comes nearest at 2.72 eV, where ε is −6.8 + 16i along b and 1.3 + 17i perpendicular to the bc plane."]}, "run_times": {"this_property": ["r²SCAN single point with independent-particle optics (7 atoms, 384 k-points, 96-point k-mesh for the optics, 118 bands, k·p interpolation between the k-points): 1.8 min on 4 vCPUs (AMD EPYC)."]}}